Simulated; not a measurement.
{"formula": "Fe2SeS3", "space_group": "Pm", "property": "Mössbauer parameters", "of": {"nucleus": "57Fe"}, "method": {"name": "r²SCAN", "program": "dft", "known_error": "In our tests its isomer shifts missed 37 measured ones by 0.07 mm/s on average, and its splittings were typically a quarter off, but far more in FeSi, FeP and FeSe and where d orbitals are nearly degenerate."}, "notes": ["The parameters are for atoms at rest. Velocities are for the γ ray of 14.41 keV. The splitting has the sign of eQVzz, for the excited level's tabulated quadrupole moment Q of +160 mb (Stone, IAEA, INDC(NDS)-0833, 2021). A site's number counts its element's sites in the structure's order.", "The isomer shift is against α-iron, at room temperature, from the density at the nucleus by a straight line that is fitted to the measured shifts of 37 sites."], "values": {"sites": {"Fe1": {"isomer_shift_mm_per_s": 0.3, "quadrupole_splitting_mm_per_s": 0.46, "Vzz_1e21_V_per_m2": 2.68, "asymmetry": 0.36, "Vzz_axis": "at 50° to its shortest bond (to S)"}, "Fe2": {"isomer_shift_mm_per_s": 0.28, "quadrupole_splitting_mm_per_s": -0.61, "Vzz_1e21_V_per_m2": -3.54, "asymmetry": 0.41, "Vzz_axis": "along b"}}, "mean_isomer_shift_mm_per_s": 0.29}, "structure": {"cell": {"a": 4.528, "b": 3.431, "c": 5.496, "beta": 90.92}, "sites": [["Fe", "1a", 0, 0, 0], ["Fe", "1b", 0.4854, 0.5, 0.5123], ["Se", "1a", 0.7895, 0, 0.382], ["S", "1a", 0.2037, 0, 0.6358], ["S", "1b", 0.2919, 0.5, 0.1292], ["S", "1b", 0.7, 0.5, 0.8816]], "relaxed_in": "r²SCAN", "starting_structure": "a calculated one from the Open Quantum Materials Database"}, "ground_state": {"method": "r²SCAN", "program": "dft", "energy_above_hull_meV_per_atom": 31, "magnetic_order": "none"}, "notes_on_the_results": {"notes": ["By Löwdin's projections, Fe1's d orbitals hold 6.97 electrons, and dxy + dx²−y² − (dxz + dyz)/2 − dz² is +0.07, with z along the axis of Vzz; Fe2's d orbitals hold 6.99 electrons, and dxy + dx²−y² − (dxz + dyz)/2 − dz² is −0.10, with z along the axis of Vzz. These counts move charge from anions to cations, so they compare only between sites with like neighbours, and to about 0.03 electron. A positive imbalance makes Vzz more positive, but uneven p orbitals, which aren't counted, often outweigh it.", "The remaining notes are on the crystal's structure and ground state.", "At its size, the gap in r²SCAN is typically 20 to 40% too narrow, by our tests, and can be under half the real one."]}, "run_times": {"this_property": ["r²SCAN single point with electric field gradients (6 atoms, 420 k-points): 23 s on 4 vCPUs (AMD EPYC).", "r²SCAN single point (6 atoms, 420 k-points): 22 s on 4 vCPUs (AMD EPYC).", "Together these used 3.0 vCPU-minutes."]}}